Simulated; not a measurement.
{"formula": "BaAu4Sn6", "space_group": "P-6m2", "property": "plasma frequency and Fermi velocity", "method": {"name": "r²SCAN", "program": "The DFT code and BoltzTraP2 26.3.1", "known_error": "In our tests on 28 metals, its plasma frequencies missed the measured ones by 13% in the median and were mostly too high, most of all in the magnets Fe and FeSn, at 1.7 and 2.6 times the measured."}, "notes": ["BoltzTraP2 interpolated the bands from 480 irreducible k-points. The sums over the Fermi surface are at 300 K, without spin–orbit coupling. The plasma frequency is Drude's, unscreened. All electrons are taken to have one mean free path λ, which isn't calculated. Correlations that make electrons heavier are left out."], "values": {"plasma_frequency_eV": 4.15, "rms_fermi_velocity_1e5_m_per_s": 6.8, "resistivity_times_mean_free_path_1e-16_ohm_m2": 20.8, "lowest_plasma_frequency_eV": 3.98, "highest_plasma_frequency_eV": 4.48, "resistivity_times_mean_free_path_along_best_axis_1e-16_ohm_m2": 17.5, "resistivity_times_mean_free_path_along_worst_axis_1e-16_ohm_m2": 23.0}, "structure": {"cell": {"a": 8.483, "c": 4.4}, "sites": [["Ba", "1a", 0, 0, 0], ["Au", "1c", "1/3", "2/3", 0], ["Au", "3k", 0.8124, 0.1876, 0.5], ["Sn", "3j", 0.5372, 0.4628, 0], ["Sn", "3k", 0.2001, 0.7999, 0.5]], "relaxed_in": "r²SCAN", "starting_structure": "a calculated one from the Alexandria database"}, "ground_state": {"method": "r²SCAN", "program": "dft", "energy_above_hull_meV_per_atom": 112, "magnetic_order": "none"}, "notes_on_the_results": {"notes": ["The plasma frequency is 3.98 eV in the ab plane and 4.48 along c, with a root mean square of 4.15. On their own k-mesh, these sums have 0.36 states per eV and atom at the Fermi level.", "The resistivity times λ is 23.0 × 10⁻¹⁶ Ω m² in the ab plane and 17.5 along c, with a harmonic mean of 20.8."]}, "run_times": {"this_property": ["r²SCAN single point with band energies (11 atoms, 225 k-points, bands at 42 k-points): 35 s on 4 vCPUs (AMD EPYC).", "r²SCAN single point with band energies, 6 runs (11 atoms, 225 k-points): from 19 s (bands at 80 k-points) to 51 s (bands at 320 k-points) on 16 vCPUs (AMD EPYC), summing to 3.8 min.", "BoltzTraP2, band interpolation and Boltzmann transport, 4 runs (11 atoms, 7 bands): from 6 s (42 irreducible k-points) to 8 s (480 irreducible k-points) on 4 vCPUs (Intel Xeon), summing to 27 s.", "Together these used 65 vCPU-minutes."]}}